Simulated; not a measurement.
{"formula": "HfTiCSb", "space_group": "P-3m1", "property": "optical response and colour of a metal", "method": {"name": "r²SCAN", "program": "dft", "known_error": "In our tests on 21 metals, its reflectance near 633 nm missed the measured one by 4 percentage points in the median, but by 19 to 28 in copper, TiN and AuAl₂, and in an earlier test by 38 in VN."}, "notes": ["The spectrum is that of independent particles, without local fields or spin–orbit coupling. The free electrons' damping isn't calculated, but taken as 0.1 eV. The transitions between bands are smeared by 0.1 eV, and their lifetimes, which would smooth peaks and dips, are left out.", "A reflectance is a flat surface's at normal incidence, and the colour is that of its mirror reflection in daylight. They and ε are means over polarisations. The film is free-standing and has that mean ε, and the sunlight is AM1.5G. The sphere is far smaller than the wavelength, and a value for a range is a mean over photon energy.", "The lowest plasmon is taken as the first energy at which ε₁ rises through zero with an ε₂ under 2, or under 5 if that zero is sharp. The strongest peak of energy loss can lie far higher. Over 8 eV ε₁ often grazes zero, so the plasmon can be many eV wide, and another zero could have counted. Its energy hasn't been tested against measurement."], "structure": {"cell": {"a": 3.335, "c": 13.399}, "sites": [["Hf", "2d", "1/3", "2/3", 0.0908], ["Ti", "2d", "1/3", "2/3", 0.4209], ["C", "1a", 0, 0, 0], ["C", "1b", 0, 0, 0.5], ["Sb", "2d", "1/3", "2/3", 0.7382]], "relaxed_in": "r²SCAN", "starting_structure": "a calculated one from the Open Quantum Materials Database"}, "values": {"unscreened_plasma_energy_of_free_electrons_eV": 4.59, "least_unscreened_plasma_energy_over_polarisations_eV": 3.42, "polarisation_of_plasmon_and_onset": "across c", "lowest_plasmon_eV": 19.26, "interband_onset_eV": null, "reflectance_percent": {"450 nm": 42, "550 nm": 54, "633 nm": 55, "650 nm": 56}, "permittivity_at_633_nm": {"ε1": -2.1, "ε2": 17}, "interband_ε2": {"0.5 eV": 45, "0.75 eV": 37, "1 eV": 31, "1.25 eV": 29, "1.5 eV": 29, "2 eV": 17, "3 eV": 12, "5 eV": 13}, "plasmonic_quality_−ε1/ε2_at_633_nm": 0.13, "colour_CIELAB": {"L*": 77, "a*": -1, "b*": 11, "C*": 11}, "sunlight_absorbed_by_an_opaque_piece_percent": 42, "daylight_through_a_10_nm_film_percent": 29, "width_of_hyperbolic_range_eV": 0.0, "absorption_of_a_small_sphere_in_water_um2_per_um3": {"400 to 700 nm": 17, "700 to 1350 nm": 5.2}, "mean_interband_ε2_from_800_to_2500_nm": 33}, "ground_state": {"method": "r²SCAN", "program": "dft", "energy_above_hull_meV_per_atom": 41, "magnetic_order": "none"}, "notes_on_the_results": {"notes": ["The free electrons' plasma energy is 4.59 eV (5.1 across c and 3.4 along c). The plasmon is given for light polarised across c, where the crystal conducts best. That polarisation's ε₁ first rises through zero at 2.61 eV, but with an ε₂ of 11 that is too damped to count as a plasmon. The lowest zero that is sharp, or has little loss, is the plasmon at 19.26 eV.", "For light polarised across c, the ε₂ of the transitions between bands is already over 1 at 0.3 eV, the lowest energy that is looked at, so no onset is given. A clear window, in which it stays under 1 just above the plasmon, is looked for only where the plasmon lies under 5 eV.", "At 633 nm, by axis, ε is −5.6 + 17i across c and 4.9 + 17i along c. Depending on the polarisation, it reflects 58% across c and 47% along c, a contrast of 11 points.", "The absorption of a small sphere of it in water has no strong, clear peak between 0.5 and 5 eV, but rises to 43 μm² per μm³ by 5 eV. The sphere's plasmon needs ε₁ near −3.5 and a small ε₂.", "From 1.70 eV to 2.61 eV, ε₁ is negative for one polarisation and positive for another, and that is the widest of several such stretches. But to count as hyperbolic it has to be larger in size than ε₂ in both, and no such range is 0.05 eV wide. Within that stretch it comes nearest at 1.88 eV, where ε is −7.8 + 18i across c and 4.9 + 15i along c."]}, "run_times": {"this_property": ["r²SCAN single point with independent-particle optics (8 atoms, 676 k-points, 119 bands, k·p interpolation between the k-points): 2.0 min on 4 vCPUs (Intel Xeon)."]}}